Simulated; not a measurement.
{"material": "amorphous SiO₂/largely crystalline HfO₂ with an oxide layer of Sm", "family": "dipole layers between amorphous silica and largely crystalline hafnia", "design": {"dopant": "Sm", "codopant": null, "share": 50}, "added_cations_1e14_per_cm2": {"Sm": 7.26}, "method": "Learned potentials made this structure. NEP89 quenched the two films, and PET-MAD relaxed them, and then, with every mass set to 25 u, melted the middle of the stack at 5000 K, held it at 3200 K for 4.5 ps, cooled it to 1400 K in 9 ps and then to 100 K, and relaxed it. r²SCAN in our DFT code at 500 eV (PAW, Γ point, dipole correction) then relaxed it for up to 12 steps, towards 0.12 eV/Å. Atoms tagged 0 stayed where the potentials put them, and those tagged 2 moved as one body. The undoped stacks' and crystalline oxides' values were calculated beforehand in our DFT code, with the same PAW files. A threshold shift is the vacuum step of a blank, which is the same stack with a layer of HfO₂, less this stack's. The learned potential is poor for open 4f shells, so it melted Y in place of Sm, and only the DFT relaxation tells the two apart. There Sm is trivalent, with its 4f electrons held in the core, so their levels are left out of the gap.", "check_against_measurements": "This method missed its check: for six elements, differences between mean shifts were 0.32 V off, where 0.25 was allowed and predicting no change gives 0.44. That supports a large change's direction, and not its size. The other quantities are unchecked. No measured shift was compared for Sm.", "limits": "There is no silicon channel, gate metal or fixed charge, and the layer was put at the interface by hand. The potentials have no explicit long-range electrostatics. PET-MAD's energies favour large dipoles more than r²SCAN's do, so it probably exaggerates differences between layers. The slab's free faces can set its gap. The melt's height is fixed by an assumed volume for each oxide, which the added thickness mostly repeats.", "note": "This is one small glass. Its step scatters from glass to glass by 0.6 to 1.2 V, depending on the layer, so only the mean of many is a prediction. A state's shares are as our DFT code divides it among the atoms, and another division would give other shares.", "caution": "Some of these results are doubtful; see the notes after them.", "zero_of_the_shifts": "The blank only adds HfO₂ to HfO₂, which should shift nothing, yet its vacuum step lies 0.26 ± 0.05 V from that of the stack with no layer, for an unknown cause. So the zero of these shifts is unsure by about that much, and those from the blank were mostly more negative than the measured ones.", "threshold_shift_of_all_cells_V": {"mean": -0.612, "standard_error": 0.08, "cells": 127, "mean_from_the_stack_with_no_layer": -0.344}, "r2SCAN": {"vacuum_step_hafnia_less_silica_eV": -1.673, "slab_gap_eV": 3.763, "highest_filled_state_shares": {"O": 0.95, "Si": 0.0, "Hf": 0.03, "Sm": 0.01}, "lowest_empty_state_shares": {"O": 0.42, "Si": 0.0, "Hf": 0.52, "Sm": 0.05}, "threshold_shift_V": -0.271, "largest_force_left_eV_per_angstrom": 0.08, "dopants": {"Sm": {"effective_coordination_number": 5.84, "oxygen_bond_angstrom": 2.363, "share_of_its_oxygens_on_Si": 0.3, "share_of_its_oxygens_on_Hf": 0.76}}, "Si_O_Si_bridges": 42, "oxygens_on_one_Si": 12, "O_O_bonds": 0}, "structure_from_the_learned_potentials": {"cell_angstrom": [10.5, 10.5, 30.0], "elements": "O O O O O Si Si O Si Si Si Si O O O O O O Si O O O Si O Si Si O Si Si O O O O O O Si O O O O Si O O O O Si Si Si O O O Si Si Si O O O O O O O Si O O O Si O O Si Si O O Hf Hf O Hf Hf O Hf O O O O O Hf O O O O Hf O O Hf Hf Hf Hf Hf O Hf O O Hf Hf O O O O O O O O Hf O O Hf O Hf O O O O O Hf O O Hf O O O O O Hf O O O O Hf O Hf O O O Hf O O O O Sm Sm O O O O O Sm O Sm Sm O Sm Sm Sm O O", "tags": "11100010101011010011110001001100010111001110101101010011110111000111000021212112221112111112212111112221211122222222222121111112212221112112122211111111111111111111", "positions_angstrom": [[7.016, 0.658, 9.585], [1.072, 7.969, 9.766], [1.194, 6.697, 16.886], [3.056, 2.138, 5.59], [9.836, 2.84, 7.883], [6.588, 8.017, 8.84], [8.961, 6.136, 12.31], [6.633, 6.939, 7.636], [2.662, 8.238, 9.59], [5.746, 5.693, 7.148], [6.173, 1.356, 10.766], [9.728, 3.36, 6.329], [8.961, 10.039, 10.874], [7.103, 7.392, 15.478], [7.892, 8.933, 8.685], [4.752, 0.688, 11.132], [4.562, 0.267, 6.758], [6.863, 2.815, 7.823], [6.394, 7.37, 11.842], [1.462, 3.36, 11.647], [10.405, 1.469, 12.622], [6.298, 7.295, 10.233], [1.737, 2.535, 6.424], [1.404, 1.349, 7.5], [3.181, 6.99, 7.003], [0.457, 6.526, 10.189], [0.522, 5.616, 8.832], [4.098, 9.515, 7.624], [8.023, 10.08, 12.202], [4.414, 1.628, 13.65], [2.936, 9.624, 8.776], [5.341, 8.984, 8.513], [10.031, 4.957, 6.454], [2.277, 0.844, 12.072], [1.696, 6.51, 6.602], [1.023, 1.825, 11.54], [3.272, 8.342, 11.068], [9.247, 7.054, 13.64], [3.284, 7.019, 8.638], [5.412, 4.876, 8.509], [3.862, 0.669, 12.485], [0.609, 1.562, 9.991], [7.343, 6.12, 12.255], [1.871, 3.975, 7.193], [6.196, 4.738, 17.056], [6.883, 3.196, 6.228], [8.656, 7.117, 15.166], [5.606, 4.002, 15.682], [3.531, 8.483, 6.502], [7.075, 3.665, 15.001], [0.426, 2.668, 5.468], [3.646, 8.177, 12.638], [5.512, 3.273, 8.623], [0.095, 1.511, 8.456], [9.487, 6.772, 10.881], [6.987, 8.851, 12.163], [1.328, 5.869, 11.392], [1.455, 4.77, 13.915], [6.562, 4.777, 6.099], [6.429, 0.283, 15.367], [8.788, 10.131, 13.592], [8.371, 10.28, 9.376], [9.449, 0.382, 8.358], [4.343, 6.039, 6.423], [8.344, 2.953, 5.621], [0.909, 4.664, 12.441], [5.759, 2.82, 10.178], [4.989, 7.251, 12.618], [0.892, 5.282, 7.294], [4.426, 1.811, 6.381], [4.299, 2.592, 7.804], [5.72, 2.302, 5.533], [7.401, 1.826, 24.102], [0.487, 3.684, 19.634], [2.148, 0.683, 24.521], [0.35, 7.008, 20.773], [3.9, 1.833, 24.101], [5.631, 9.411, 20.805], [0.503, 10.346, 19.759], [2.145, 5.936, 24.529], [0.398, 3.086, 22.523], [9.148, 8.376, 24.47], [5.574, 4.721, 20.894], [7.744, 2.01, 16.879], [3.706, 3.707, 20.017], [5.653, 0.682, 24.524], [4.983, 2.563, 16.347], [3.79, 5.46, 19.057], [2.223, 9.982, 20.877], [7.497, 5.285, 20.171], [10.354, 1.786, 20.103], [0.396, 5.611, 22.714], [3.896, 7.086, 24.099], [6.104, 1.734, 18.122], [9.149, 9.744, 22.992], [9.824, 6.978, 17.727], [7.506, 8.73, 20.126], [4.671, 1.903, 19.658], [8.269, 4.008, 17.065], [7.264, 0.377, 19.071], [9.146, 5.934, 24.532], [0.398, 1.829, 24.102], [5.65, 9.747, 22.996], [8.127, 8.365, 18.213], [5.648, 5.938, 24.528], [6.355, 6.998, 19.616], [9.119, 9.895, 20.844], [2.286, 6.981, 20.615], [7.401, 0.361, 22.704], [5.648, 3.124, 24.476], [9.149, 3.121, 24.484], [2.147, 9.75, 22.993], [2.145, 8.377, 24.465], [0.397, 8.337, 22.512], [7.399, 7.083, 24.101], [0.397, 0.364, 22.706], [9.148, 4.493, 23.009], [7.408, 3.084, 22.523], [5.644, 8.379, 24.471], [2.125, 0.381, 18.554], [3.899, 8.338, 22.513], [9.146, 4.24, 20.868], [2.537, 6.907, 18.384], [7.279, 3.271, 19.153], [10.162, 0.153, 17.969], [4.445, 0.782, 15.514], [0.426, 5.727, 19.174], [7.403, 8.333, 22.514], [3.897, 5.61, 22.716], [10.082, 3.408, 17.764], [3.902, 0.364, 22.708], [5.648, 4.498, 23.006], [2.15, 3.124, 24.476], [4.766, 0.232, 17.594], [8.758, 7.002, 20.636], [2.042, 4.246, 20.955], [0.396, 7.085, 24.098], [2.341, 0.673, 15.48], [3.792, 10.353, 19.478], [9.147, 0.678, 24.522], [0.401, 8.274, 19.167], [7.4, 5.61, 22.715], [2.145, 4.497, 23.005], [3.9, 3.086, 22.519], [3.999, 9.696, 13.197], [9.73, 4.713, 12.461], [8.322, 5.608, 18.366], [8.426, 10.146, 16.889], [7.87, 1.646, 14.459], [2.191, 3.12, 18.697], [2.542, 7.647, 13.642], [9.54, 8.265, 15.991], [9.872, 1.085, 15.472], [9.098, 5.752, 16.033], [2.668, 6.075, 15.102], [4.484, 4.832, 14.968], [1.023, 1.624, 17.057], [0.534, 0.017, 14.055], [3.849, 6.965, 16.824], [4.465, 7.092, 20.76], [5.945, 6.918, 17.263], [8.245, 1.829, 20.605], [3.788, 8.406, 19.013], [7.154, 1.07, 12.112]]}, "structure_after_r2SCAN": {"cell_angstrom": [10.5, 10.5, 30.0], "elements": "O O O O O Si Si O Si Si Si Si O O O O O O Si O O O Si O Si Si O Si Si O O O O O O Si O O O O Si O O O O Si Si Si O O O Si Si Si O O O O O O O Si O O O Si O O Si Si O O Hf Hf O Hf Hf O Hf O O O O O Hf O O O O Hf O O Hf Hf Hf Hf Hf O Hf O O Hf Hf O O O O O O O O Hf O O Hf O Hf O O O O O Hf O O Hf O O O O O Hf O O O O Hf O Hf O O O Hf O O O O Sm Sm O O O O O Sm O Sm Sm O Sm Sm Sm O O", "tags": "11100010101011010011110001001100010111001110101101010011110111000111000021212112221112111112212111112221211122222222222121111112212221112112122211111111111111111111", "positions_angstrom": [[7.035, 0.685, 9.51], [1.071, 7.985, 9.781], [1.487, 6.944, 16.626], [3.056, 2.138, 5.59], [9.836, 2.84, 7.883], [6.588, 8.017, 8.84], [8.946, 6.184, 12.204], [6.633, 6.939, 7.636], [2.659, 8.244, 9.566], [5.746, 5.693, 7.148], [6.202, 1.375, 10.695], [9.728, 3.36, 6.329], [8.942, 10.012, 10.863], [7.495, 7.934, 15.265], [7.892, 8.933, 8.685], [4.754, 0.713, 10.946], [4.562, 0.267, 6.758], [6.863, 2.815, 7.823], [6.363, 7.425, 11.87], [1.427, 3.424, 11.6], [10.39, 1.51, 12.561], [6.281, 7.33, 10.259], [1.737, 2.535, 6.424], [1.404, 1.349, 7.5], [3.181, 6.99, 7.003], [0.432, 6.542, 10.154], [0.522, 5.616, 8.832], [4.098, 9.515, 7.624], [8.028, 10.092, 12.214], [4.493, 1.893, 13.35], [2.936, 9.624, 8.776], [5.341, 8.984, 8.513], [10.031, 4.957, 6.454], [2.291, 0.91, 11.985], [1.696, 6.51, 6.602], [1.012, 1.881, 11.501], [3.344, 8.409, 10.996], [9.422, 7.266, 13.326], [3.284, 7.019, 8.638], [5.412, 4.876, 8.509], [3.905, 0.83, 12.32], [0.61, 1.591, 9.97], [7.329, 6.189, 12.299], [1.871, 3.975, 7.193], [6.504, 5.058, 16.74], [6.883, 3.196, 6.228], [8.992, 7.486, 14.885], [5.929, 4.302, 15.373], [3.531, 8.483, 6.502], [7.391, 4.021, 14.675], [0.426, 2.668, 5.468], [3.679, 8.398, 12.562], [5.512, 3.273, 8.623], [0.095, 1.511, 8.456], [9.407, 6.692, 10.716], [6.957, 8.897, 12.189], [1.268, 5.937, 11.411], [1.454, 4.792, 13.89], [6.562, 4.777, 6.099], [6.712, 0.694, 15.0], [8.866, 10.174, 13.552], [8.371, 10.278, 9.367], [9.449, 0.382, 8.358], [4.343, 6.039, 6.423], [8.344, 2.953, 5.621], [0.874, 4.703, 12.428], [5.808, 2.868, 10.177], [4.941, 7.356, 12.664], [0.892, 5.282, 7.294], [4.426, 1.811, 6.381], [4.299, 2.592, 7.804], [5.72, 2.302, 5.533], [7.768, 2.188, 23.792], [0.873, 4.047, 19.298], [2.515, 1.045, 24.211], [0.71, 7.389, 20.48], [4.268, 2.195, 23.791], [6.0, 9.796, 20.497], [0.88, 10.698, 19.399], [2.512, 6.298, 24.219], [0.765, 3.448, 22.212], [9.515, 8.738, 24.16], [5.938, 5.091, 20.57], [8.1, 2.362, 16.536], [4.068, 4.088, 19.614], [6.02, 1.044, 24.214], [5.304, 2.871, 16.029], [4.172, 5.861, 18.667], [2.602, 10.309, 20.567], [7.868, 5.642, 19.858], [10.779, 2.145, 19.756], [0.763, 5.974, 22.404], [4.263, 7.448, 23.789], [6.461, 2.066, 17.763], [9.516, 10.106, 22.682], [10.143, 7.291, 17.472], [7.882, 9.117, 19.779], [5.024, 2.27, 19.301], [8.581, 4.348, 16.766], [7.582, 0.676, 18.723], [9.513, 6.296, 24.222], [0.764, 2.191, 23.792], [6.017, 10.109, 22.686], [8.556, 8.685, 17.903], [6.015, 6.3, 24.218], [6.778, 7.374, 19.307], [9.495, 10.25, 20.53], [2.635, 7.324, 20.27], [7.768, 0.723, 22.394], [6.015, 3.487, 24.166], [9.516, 3.483, 24.174], [2.514, 10.112, 22.682], [2.512, 8.739, 24.155], [0.764, 8.7, 22.202], [7.766, 7.445, 23.791], [0.764, 0.726, 22.396], [9.515, 4.855, 22.699], [7.775, 3.446, 22.213], [6.011, 8.741, 24.161], [2.5, 0.747, 18.259], [4.266, 8.7, 22.202], [9.504, 4.581, 20.555], [2.857, 7.317, 18.064], [7.608, 3.631, 18.787], [10.473, 0.453, 17.669], [4.77, 1.058, 15.209], [0.724, 6.074, 18.916], [7.77, 8.695, 22.204], [4.264, 5.973, 22.406], [10.409, 3.808, 17.458], [4.269, 0.726, 22.398], [6.015, 4.861, 22.696], [2.517, 3.486, 24.166], [5.12, 0.551, 17.279], [9.144, 7.374, 20.307], [2.443, 4.594, 20.624], [0.763, 7.447, 23.788], [2.648, 0.76, 15.207], [4.168, 10.71, 19.173], [9.514, 1.04, 24.212], [0.816, 8.601, 18.827], [7.767, 5.972, 22.405], [2.512, 4.859, 22.695], [4.267, 3.448, 22.209], [4.145, 9.887, 13.067], [9.684, 4.741, 12.466], [8.65, 5.948, 18.063], [8.663, 10.421, 16.407], [8.419, 2.066, 13.989], [2.566, 3.539, 18.326], [2.434, 8.048, 13.498], [10.035, 8.585, 15.575], [10.218, 1.261, 15.191], [9.369, 6.119, 15.742], [2.854, 6.274, 14.832], [4.77, 5.11, 14.685], [1.347, 1.957, 16.684], [0.841, -0.183, 13.953], [4.067, 7.397, 16.442], [4.856, 7.426, 20.458], [6.188, 7.284, 16.992], [8.613, 2.172, 20.286], [4.197, 8.77, 18.66], [7.187, 1.092, 12.022]]}, "notes_on_the_results": {"known_limit": "Where our DFT code holds a lanthanide's 4f shell in the core, it uses pslibrary's PAW files with an added f projector. That projector was set by agreement with VASP, so a repeat in VASP isn't wholly independent. "}, "run_times": ["melt and quench of 2 cells with the learned potential PET-MAD, 64 runs (164 atoms): 2,172 to 5,386 s each on 4 vCPUs (AMD EPYC, Intel Xeon).", "r²SCAN relaxation in our DFT code, 128 runs (164 atoms): 154 to 1,190 s each on 16 vCPUs (AMD EPYC, Intel Xeon).", "HSE06 single point in our DFT code, 4 runs (164 atoms): 457 to 624 s each on 16 vCPUs (AMD EPYC)."]}